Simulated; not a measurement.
{"formula": "CoMnCr4S8", "space_group": "F-43m", "property": "band gap and magnetic moments under pressure", "method": {"name": "r²SCAN, from cells of slightly less and more volume with the shape and atoms relaxed, at 0 K", "program": "dft", "known_error": "In our tests of r²SCAN on nine mostly stiff crystals without moments, the gap's dE/d ln V was on average 1.0 eV from the measured one and its dE/dP 7 meV per GPa, though a soft crystal's error per GPa can be many times that, and those tests say nothing of a magnet's slopes."}, "notes": ["The remaining notes are on the crystal's structure and ground state.", "r²SCAN's large moments can open a gap in a chalcogenide or pnictide of Fe, Co or Ni that is really a metal, as FeSe is, though a real gap may also be over twice as wide.", "r²SCAN can choose the wrong magnetic order, or give one to a crystal that really has none."], "structure": {"cell": {"a": 10.012}, "sites": [["Co", "4a", 0, 0, 0], ["Mn", "4c", 0.25, 0.25, 0.25], ["Cr", "16e", 0.6258, 0.6258, 0.6258], ["S", "16e", 0.3859, 0.3859, 0.3859], ["S", "16e", 0.8671, 0.8671, 0.8671]], "relaxed_in": "r²SCAN", "starting_structure": "a calculated one from the Materials Project"}, "values": {"gap_slope_with_pressure_meV_per_GPa": -17.3, "gap_slope_with_log_volume_eV": 1.57, "least_direct_gap_slope_with_log_volume_eV": 2.54, "log_moment_slope_with_log_volume": 0.38, "hydrostatic_bulk_modulus_GPa": 90.7}, "ground_state": {"method": "r²SCAN", "program": "dft", "energy_above_hull_meV_per_atom": 1, "band_gap_eV": 0.92, "magnetic_order": "ferrimagnetic"}, "notes_on_the_results": {"notes": ["With 2% less and more volume (steps of 0.02 in ln V), and the shape and atoms relaxed, in the same magnetic order, the pressure changes by +1.89 and −1.74 GPa, which is a bulk modulus of 90.7 GPa.", "The r²SCAN gap changes by −33 meV when squeezed and by +30 meV when stretched, so dE/d ln V is 1.57 eV and dE/dP is −17.3 meV per GPa.", "The least direct gap changes by −52 meV when squeezed and by +49 meV when stretched, so its dE/d ln V is 2.54 eV and its dE/dP is −28.0 meV per GPa.", "The integral of the spin density's size, which is 1.48 μB per atom, changes by −0.77% when squeezed and by +0.76% when stretched, so d ln m/d ln V is 0.38. The net moment doesn't change."]}, "run_times": {"this_property": ["r²SCAN relaxation in a fixed cell, 3 runs (14 atoms, 6×6×6 k-mesh, spin-polarised): from 15 s to 17 s (both of those: 3 steps) on 16 vCPUs (AMD EPYC), summing to 48 s.", "r²SCAN single point with band energies, 3 runs (14 atoms, 6×6×6 k-mesh, bands at 8 k-points, spin-polarised): 29 to 30 s each on 4 vCPUs (AMD EPYC), summing to 89 s.", "Together these used 19 vCPU-minutes."]}}